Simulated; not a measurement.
{"formula": "Ba2SrTi3O9", "space_group": "Cmm2", "property": "infrared spectrum", "method": {"name": "r²SCAN, from the harmonic vibrations at Γ and the Born charges", "program": "dft", "known_error": "In our tests of r²SCAN on 200 measured infrared and Raman lines of 41 crystals, half of the frequencies were within 1.6% and nine in ten within 7%, soft ones worst, but no intensity was compared with a measurement."}, "notes": ["By symmetry, the optical modes are 7A2, seen in Raman spectra alone; and 12A1 + 10B1 + 13B2, seen in both Raman and infrared spectra.", "Only a few kinds of bond are examined in naming a mode's motion, so it may also stretch others.", "The lines are at their harmonic, transverse frequencies, and a negative one is imaginary. Stability away from Γ wasn't calculated. Intensities are areas, averaged over directions and for a mole of the formula as it's written. A relative one has the largest as 100, and is null where symmetry forbids the line. Brackets give the direction of the field that is absorbed. Only the main shares of the kinetic energy are given.", "The remaining notes are on the crystal's structure and ground state.", "The gap in r²SCAN is typically 20 to 30% too narrow, by our tests."], "caution": "Some of these results are doubtful; see the notes after them.", "values": {"infrared_active_lines": 35, "strongest_line_cm-1": null, "as_calculated_for_the_unstable_structure": {"strongest_line_cm-1": null, "its_intensity_km_per_mol": null, "total_intensity_km_per_mol": 27773, "highest_polar_longitudinal_frequency_cm-1": 752, "lines": [{"frequency_cm-1": -112, "symmetry": "B1 (∥ a)", "relative_intensity": 100, "raman_active": true, "kinetic_energy": "O 57%, Ti 42%", "motion": "stretches Ti–O"}, {"frequency_cm-1": -107, "symmetry": "B2 (∥ b)", "relative_intensity": 100, "raman_active": true, "kinetic_energy": "O 56%, Ti 43%", "motion": "stretches Ti–O"}, {"frequency_cm-1": 97, "symmetry": "A1 (∥ c)", "relative_intensity": 0, "raman_active": true, "kinetic_energy": "Sr 81%, Ba 18%"}, {"frequency_cm-1": 99, "symmetry": "A2", "relative_intensity": null, "raman_active": true, "kinetic_energy": "Ba 83%"}, {"frequency_cm-1": 102, "symmetry": "B1 (∥ a)", "relative_intensity": 0, "raman_active": true, "kinetic_energy": "Sr 72%, Ba 19%"}, {"frequency_cm-1": 107, "symmetry": "B2 (∥ b)", "relative_intensity": 0, "raman_active": true, "kinetic_energy": "Ba 98%"}, {"frequency_cm-1": 121, "symmetry": "A1 (∥ c)", "relative_intensity": 0, "raman_active": true, "kinetic_energy": "Ba 94%"}, {"frequency_cm-1": 123, "symmetry": "B2 (∥ b)", "relative_intensity": 0, "raman_active": true, "kinetic_energy": "Sr 70%, Ba 23%"}, {"frequency_cm-1": 162, "symmetry": "A1 (∥ c)", "relative_intensity": 9, "raman_active": true, "kinetic_energy": "Ba 38%, O 38%, Ti 19%"}, {"frequency_cm-1": 163, "symmetry": "B1 (∥ a)", "relative_intensity": 1, "raman_active": true, "kinetic_energy": "Ti 32%, Ba 30%, O 29%"}, {"frequency_cm-1": 170, "symmetry": "B2 (∥ b)", "relative_intensity": 2, "raman_active": true, "kinetic_energy": "Ba 32%, Ti 32%, O 24%"}, {"frequency_cm-1": 187, "symmetry": "A2", "relative_intensity": null, "raman_active": true, "kinetic_energy": "O 91%"}, {"frequency_cm-1": 217, "symmetry": "B2 (∥ b)", "relative_intensity": 0, "raman_active": true, "kinetic_energy": "Ti 70%, O 28%"}, {"frequency_cm-1": 221, "symmetry": "A1 (∥ c)", "relative_intensity": 0, "raman_active": true, "kinetic_energy": "Ti 77%, O 21%"}, {"frequency_cm-1": 224, "symmetry": "B1 (∥ a)", "relative_intensity": 0, "raman_active": true, "kinetic_energy": "O 88%"}, {"frequency_cm-1": 249, "symmetry": "B1 (∥ a)", "relative_intensity": 0, "raman_active": true, "kinetic_energy": "O 86%"}, {"frequency_cm-1": 260, "symmetry": "A1 (∥ c)", "relative_intensity": 0, "raman_active": true, "kinetic_energy": "O 59%, Ti 37%"}, {"frequency_cm-1": 274, "symmetry": "B2 (∥ b)", "relative_intensity": 0, "raman_active": true, "kinetic_energy": "O 68%, Ti 29%"}, {"frequency_cm-1": 278, "symmetry": "A2", "relative_intensity": null, "raman_active": true, "kinetic_energy": "O 77%, Ti 17%"}, {"frequency_cm-1": 285, "symmetry": "A2", "relative_intensity": null, "raman_active": true, "kinetic_energy": "O 96%"}, {"frequency_cm-1": 294, "symmetry": "B2 (∥ b)", "relative_intensity": 0, "raman_active": true, "kinetic_energy": "O 91%"}, {"frequency_cm-1": 299, "symmetry": "B1 (∥ a)", "relative_intensity": 0, "raman_active": true, "kinetic_energy": "O 95%"}, {"frequency_cm-1": 316, "symmetry": "A1 (∥ c)", "relative_intensity": 51, "raman_active": true, "kinetic_energy": "Ti 58%, O 41%", "motion": "stretches Ti–O"}, {"frequency_cm-1": 321, "symmetry": "B2 (∥ b)", "relative_intensity": 0, "raman_active": true, "kinetic_energy": "O 73%, Ti 27%"}, {"frequency_cm-1": 324, "symmetry": "B1 (∥ a)", "relative_intensity": 0, "raman_active": true, "kinetic_energy": "O 89%"}, {"frequency_cm-1": 334, "symmetry": "A2", "relative_intensity": null, "raman_active": true, "kinetic_energy": "O 89%"}, {"frequency_cm-1": 341, "symmetry": "A1 (∥ c)", "relative_intensity": 1, "raman_active": true, "kinetic_energy": "O 82%, Ti 18%"}, {"frequency_cm-1": 359, "symmetry": "B1 (∥ a)", "relative_intensity": 0, "raman_active": true, "kinetic_energy": "O 63%, Ti 34%", "motion": "stretches Ti–O"}, {"frequency_cm-1": 379, "symmetry": "A2", "relative_intensity": null, "raman_active": true, "kinetic_energy": "O 51%, Ti 47%", "motion": "stretches Ti–O"}, {"frequency_cm-1": 389, "symmetry": "A1 (∥ c)", "relative_intensity": 0, "raman_active": true, "kinetic_energy": "O 71%, Ti 28%"}, {"frequency_cm-1": 405, "symmetry": "B2 (∥ b)", "relative_intensity": 0, "raman_active": true, "kinetic_energy": "O 74%, Ti 25%"}, {"frequency_cm-1": 459, "symmetry": "B1 (∥ a)", "relative_intensity": 0, "raman_active": true, "kinetic_energy": "O 74%, Ti 25%"}, {"frequency_cm-1": 466, "symmetry": "A2", "relative_intensity": null, "raman_active": true, "kinetic_energy": "O 88%", "motion": "stretches Ti–O"}, {"frequency_cm-1": 486, "symmetry": "B2 (∥ b)", "relative_intensity": 5, "raman_active": true, "kinetic_energy": "O 97%", "motion": "stretches Ti–O"}, {"frequency_cm-1": 494, "symmetry": "A1 (∥ c)", "relative_intensity": 0, "raman_active": true, "kinetic_energy": "O 74%, Ti 25%"}, {"frequency_cm-1": 497, "symmetry": "B2 (∥ b)", "relative_intensity": 0, "raman_active": true, "kinetic_energy": "O 87%", "motion": "stretches Ti–O"}, {"frequency_cm-1": 501, "symmetry": "B1 (∥ a)", "relative_intensity": 7, "raman_active": true, "kinetic_energy": "O 96%", "motion": "stretches Ti–O"}, {"frequency_cm-1": 504, "symmetry": "A1 (∥ c)", "relative_intensity": 0, "raman_active": true, "kinetic_energy": "O 97%", "motion": "stretches Ti–O"}, {"frequency_cm-1": 506, "symmetry": "B2 (∥ b)", "relative_intensity": 0, "raman_active": true, "kinetic_energy": "O 83%, Ti 16%", "motion": "stretches Ti–O"}, {"frequency_cm-1": 543, "symmetry": "A1 (∥ c)", "relative_intensity": 19, "raman_active": true, "kinetic_energy": "O 99%", "motion": "stretches Ti–O"}, {"frequency_cm-1": 723, "symmetry": "B2 (∥ b)", "relative_intensity": 0, "raman_active": true, "kinetic_energy": "O 94%", "motion": "stretches Ti–O"}, {"frequency_cm-1": 752, "symmetry": "A1 (∥ c)", "relative_intensity": 0, "raman_active": true, "kinetic_energy": "O 95%", "motion": "stretches Ti–O"}]}}, "structure": {"cell": {"a": 5.593, "b": 16.755, "c": 4.038}, "sites": [["Ba", "4e", 0, 0.333, 0], ["Sr", "2a", 0, 0, 0.0118], ["Ti", "2b", 0, 0.5, 0.5161], ["Ti", "4e", 0, 0.1647, 0.5159], ["O", "2b", 0, 0.5, 0.971], ["O", "4c", 0.25, 0.25, 0.4844], ["O", "4e", 0, 0.1629, 0.9717], ["O", "8f", 0.2469, 0.0817, 0.4788]], "relaxed_in": "r²SCAN", "starting_structure": "a calculated one from the Materials Project"}, "ground_state": {"method": "r²SCAN", "program": "dft", "energy_above_hull_meV_per_atom": 6, "magnetic_order": "none"}, "notes_on_the_results": {"notes": ["The mode at 112i cm⁻¹ would give the strongest line if its frequency were real. The second strongest line, at 107i cm⁻¹, is 100% as strong as the strongest, so a small error could make them change places. No line or strength counts as a value, since the structure is unstable.", "The Born charges, as means over directions and each element's atoms, are 2.74 for Ba, 2.56 for Sr, 6.51 for Ti and −3.06 for O. A line's dipole needn't follow from the mean Born charges, since their principal values run from −5.60 to −1.80 for O.", "An imaginary frequency means that in r²SCAN the crystal would distort along that vibration. Moving the atoms along the vibration at 112i cm⁻¹ would lower the space group to Cm."]}, "run_times": {"this_property": ["r²SCAN DFPT Γ-point phonons, permittivity and Born charges with their ground state (15 atoms, 80 k-points, further k-points of its own for the field's response): 1.8 min on 16 vCPUs (Intel Xeon)."]}}